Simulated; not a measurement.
{"formula": "Ag2PbP2O7", "space_group": "P-1", "property": "spin–orbit splittings at the band edges", "method": {"name": "r²SCAN with spin–orbit coupling", "program": "dft", "known_error": "In our tests on 11 semiconductors with no atom heavier than tellurium, r²SCAN's split-off energies were typically 5% under the measured ones (in Carrier and Wei, arXiv:cond-mat/0403409), while its gaps are usually too narrow, and its spin splittings have had only one test against measurement (Sakano et al., arXiv:1205.3005)."}, "notes": ["The bands, and so the gap, were made self-consistent with spin–orbit coupling, with no atom moved.", "The crystal has an inversion, which with time reversal keeps every level twofold, so no band's spins are split.", "Coordinates of k are in the reciprocal axes of the conventional cell.", "The remaining notes are on the crystal's structure and ground state.", "r²SCAN puts Cu's and Ag's filled d levels too high, so such a compound's gap is typically 0.8 to 1.5 eV too narrow, and can close."], "structure": {"cell": {"a": 5.333, "b": 6.976, "c": 10.257, "alpha": 106.1, "beta": 91.84, "gamma": 112.56}, "sites": [["Ag", "2i", 0.0915, 0.2752, 0.0301], ["Ag", "2i", 0.3246, 0.5717, 0.8191], ["Pb", "2i", 0.1455, 0.1395, 0.3696], ["P", "2i", 0.2791, 0.6623, 0.3626], ["P", "2i", 0.5068, 0.8858, 0.1645], ["O", "2i", 0.0308, 0.7131, 0.3392], ["O", "2i", 0.2366, 0.431, 0.274], ["O", "2i", 0.1956, 0.0307, 0.8602], ["O", "2i", 0.3124, 0.6776, 0.0548], ["O", "2i", 0.3827, 0.7087, 0.5112], ["O", "2i", 0.3986, 0.0647, 0.1944], ["O", "2i", 0.473, 0.1743, 0.6944]], "relaxed_in": "r²SCAN", "starting_structure": "a measured one from the Crystallography Open Database"}, "values": {"r²SCAN_gap_without_the_coupling_eV": 2.76, "r²SCAN_gap_with_the_coupling_eV": 2.7, "valence_top_at": "near k = (0.33, −0.25, 0)", "conduction_bottom_at": "zone-boundary point k = (0, 0, 0.5)", "valence_spin_splitting_meV": 0, "valence_spin_splitting_coefficient_α_eV_Å": 0, "conduction_spin_splitting_meV": 0, "conduction_spin_splitting_coefficient_α_eV_Å": 0}, "ground_state": {"method": "r²SCAN", "program": "dft", "energy_above_hull_meV_per_atom": 4, "magnetic_order": "none"}, "notes_on_the_results": {"notes": ["Without the coupling, neither edge is a threefold level that lies clear of the other bands, so no split-off energy is given."]}, "run_times": {"this_property": ["r²SCAN+SOC single point with band energies (24 atoms, 30 k-points, with a search for the band edges over many further k-points): 34 s on 16 vCPUs (AMD EPYC)."]}}